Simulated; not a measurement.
{"material": "amorphous Tb₀.₆Si₀.₄O₁.₇ on 4H-SiC", "family": "amorphous insulators on GaN and silicon carbide", "design": {"channel": "4H-SiC", "host": "Tb", "guest": "Si", "share": 0.4, "nitrogen": 0}, "what": "one periodic stack of amorphous Tb₀.₆Si₀.₄O₁.₇ and 4H-SiC(0001), with two interfaces", "formula": "Tb22C120H24O75Si135", "method": "Quenched from the melt with the learned potential PET-MAD, and partly relaxed in r²SCAN (our DFT code) with the channel's inner planes held. The barriers use this stack's line-up, HSE06 edges for the channel, and dielectric-dependent PBE0 edges for the vibrating glass. The channel is two mirrored halves, whose backs are capped with hydrogen and face each other across a gap.", "check_against_measurements": {"summary": "Barriers for holes were compared with 18 photoemission values from three groups, mostly of simple oxides on GaN. A change of insulator within one group's values was 0.63 eV off, against 1.03 eV for predicting no change, but among the metal oxides alone it was hardly better than predicting no change. Barriers for electrons failed the same check (1.6 eV off, no better than no change), and oxynitrides, the interface's own dipole and the other properties are unchecked.", "properties": {"barrier for holes": {"bar": "missed, with an error in a change of 0.63 eV, where 0.5 was allowed and predicting no change gives 1.03", "least_change_taken_as_resolved": "0.65 eV"}}, "failed": {"barrier for electrons": "an error in a change of 1.63 eV, against a bar of 0.50 and 1.60 for predicting no change"}}, "known_limit": "Against 12 measured cases on GaN and SiC, ten of this method's conduction edges were within about 0.8 eV, as often high as low. MgO's was about 3 eV too low, and that of an oxide of Al and Ti 1.5 eV too high. So a change in the barrier for electrons between insulators was no better than predicting none. Where our DFT code holds a lanthanide's 4f shell in the core, it uses pslibrary's PAW files with an added f projector. That projector was set by agreement with VASP, so a repeat in VASP isn't wholly independent.", "caveats": ["The learned potential treated Tb as Y. DFT has Tb with its 4f shell in the core, so the edges leave out any 4f levels.", "By our own rule, a cell is partly crystallised if its cations' strongest Bragg peak is over half a perfect crystal's. Glassy ones have 0.15 to 0.4 of it, and some lie between.", "The hybrid's gaps of these glasses can miss those of real films by about 2 eV either way. Silica's is 9.9 eV against a measured 8.9 (Afanas'ev and Stesmans, 2000), and MgO's barriers on GaN are 2.3 eV for holes and 0.1 for electrons, against a measured 1.2 and 2.8 (Supardan and colleagues, 2019)."], "quench_ps": 13.8, "partly_crystallised": false, "strongest_bragg_peak_of_the_cations": 0.233, "barriers_ev": {"electrons": 1.029, "holes": 2.45}, "r2scan_gap_at_one_k_point_ev": 2.611, "largest_force_left_ev_angstrom": 0.064, "structure_from_learned_potential": {"lattice_angstrom": [[9.228, 5.328, 0.0], [-9.228, 5.328, 0.0], [0.0, 0.0, 44.956]], "sites_fractional": [["Si", 0.01, 0.5067, 0.6115], ["Si", 0.1674, 0.8365, 0.6112], ["Si", 0.0047, 0.0088, 0.61], ["Si", 0.1729, 0.3357, 0.6097], ["Si", 0.341, 0.6745, 0.6088], ["Si", 0.3371, 0.1707, 0.6064], ["Si", 0.5028, 0.5015, 0.6096], ["Si", 0.6675, 0.8427, 0.6097], ["Si", 0.502, 0.0091, 0.6078], ["Si", 0.6696, 0.3409, 0.6068], ["Si", 0.8337, 0.6738, 0.6128], ["Si", 0.8357, 0.1778, 0.6097], ["C", 0.1724, 0.6731, 0.5961], ["C", 0.3322, 0.0009, 0.5946], ["C", 0.1692, 0.1699, 0.5949], ["C", 0.3359, 0.5042, 0.5962], ["C", 0.5032, 0.8415, 0.5949], ["C", 0.5023, 0.3378, 0.5933], ["C", 0.6688, 0.6736, 0.5968], ["C", 0.8369, 0.008, 0.5971], ["C", 0.6703, 0.1729, 0.5943], ["C", 0.84, 0.5087, 0.5974], ["C", 0.0005, 0.8387, 0.5974], ["C", 0.0056, 0.338, 0.5963], ["Si", 0.1676, 0.6678, 0.554], ["Si", 0.3326, 0.9992, 0.5531], ["Si", 0.1666, 0.1668, 0.5531], ["Si", 0.3333, 0.5005, 0.5538], ["Si", 0.5002, 0.8345, 0.5531], ["Si", 0.5003, 0.3342, 0.5525], ["Si", 0.6674, 0.6679, 0.5542], ["Si", 0.834, 0.0012, 0.554], ["Si", 0.6674, 0.1676, 0.5529], ["Si", 0.835, 0.5024, 0.5543], ["Si", 0.9997, 0.834, 0.5544], ["Si", 0.001, 0.3343, 0.5539], ["C", 0.1667, 0.5, 0.5397], ["C", 0.3333, 0.8333, 0.5397], ["C", 0.1667, 1.0, 0.5397], ["C", 0.3333, 0.3333, 0.5397], ["C", 0.5, 0.6667, 0.5397], ["C", 0.5, 0.1667, 0.5397], ["C", 0.6667, 0.5, 0.5397], ["C", 0.8333, 0.8333, 0.5397], ["C", 0.6667, 1.0, 0.5397], ["C", 0.8333, 0.3333, 0.5397], ["C", 0.0, 0.6667, 0.5397], ["C", 0.0, 0.1667, 0.5397], ["Si", 0.1667, 0.5, 0.4976], ["Si", 0.3333, 0.8333, 0.4976], ["Si", 0.1667, 1.0, 0.4976], ["Si", 0.3333, 0.3333, 0.4976], ["Si", 0.5, 0.6667, 0.4976], ["Si", 0.5, 0.1667, 0.4976], ["Si", 0.6667, 0.5, 0.4976], ["Si", 0.8333, 0.8333, 0.4976], ["Si", 0.6667, 1.0, 0.4976], ["Si", 0.8333, 0.3333, 0.4976], ["Si", 0.0, 0.6667, 0.4976], ["Si", 0.0, 0.1667, 0.4976], ["C", 0.1667, 0.6667, 0.4835], ["C", 0.3333, 0.0, 0.4835], ["C", 0.1667, 0.1667, 0.4835], ["C", 0.3333, 0.5, 0.4835], ["C", 0.5, 0.8333, 0.4835], ["C", 0.5, 0.3333, 0.4835], ["C", 0.6667, 0.6667, 0.4835], ["C", 0.8333, 0.0, 0.4835], ["C", 0.6667, 0.1667, 0.4835], ["C", 0.8333, 0.5, 0.4835], ["C", 0.0, 0.8333, 0.4835], ["C", 0.0, 0.3333, 0.4835], ["Si", 0.1667, 0.6667, 0.4415], ["Si", 0.3333, 0.0, 0.4415], ["Si", 0.1667, 0.1667, 0.4415], ["Si", 0.3333, 0.5, 0.4415], ["Si", 0.5, 0.8333, 0.4415], ["Si", 0.5, 0.3333, 0.4415], ["Si", 0.6667, 0.6667, 0.4415], ["Si", 0.8333, 0.0, 0.4415], ["Si", 0.6667, 0.1667, 0.4415], ["Si", 0.8333, 0.5, 0.4415], ["Si", 0.0, 0.8333, 0.4415], ["Si", 0.0, 0.3333, 0.4415], ["C", 1.0, 0.5, 0.4277], ["C", 0.1667, 0.8333, 0.4277], ["C", 0.0, 0.0, 0.4277], ["C", 0.1667, 0.3333, 0.4277], ["C", 0.3333, 0.6667, 0.4277], ["C", 0.3333, 0.1667, 0.4277], ["C", 0.5, 0.5, 0.4277], ["C", 0.6667, 0.8333, 0.4277], ["C", 0.5, 1.0, 0.4277], ["C", 0.6667, 0.3333, 0.4277], ["C", 0.8333, 0.6667, 0.4277], ["C", 0.8333, 0.1667, 0.4277], ["Si", 1.0, 0.5, 0.3856], ["Si", 0.1667, 0.8333, 0.3856], ["Si", 0.0, 0.0, 0.3856], ["Si", 0.1667, 0.3333, 0.3856], ["Si", 0.3333, 0.6667, 0.3856], ["Si", 0.3333, 0.1667, 0.3856], ["Si", 0.5, 0.5, 0.3856], ["Si", 0.6667, 0.8333, 0.3856], ["Si", 0.5, 1.0, 0.3856], ["Si", 0.6667, 0.3333, 0.3856], ["Si", 0.8333, 0.6667, 0.3856], ["Si", 0.8333, 0.1667, 0.3856], ["C", 0.1667, 0.6667, 0.3715], ["C", 0.3333, 0.0, 0.3715], ["C", 0.1667, 0.1667, 0.3715], ["C", 0.3333, 0.5, 0.3715], ["C", 0.5, 0.8333, 0.3715], ["C", 0.5, 0.3333, 0.3715], ["C", 0.6667, 0.6667, 0.3715], ["C", 0.8333, 0.0, 0.3715], ["C", 0.6667, 0.1667, 0.3715], ["C", 0.8333, 0.5, 0.3715], ["C", 0.0, 0.8333, 0.3715], ["C", 0.0, 0.3333, 0.3715], ["H", 0.1667, 0.6667, 0.3477], ["H", 0.3333, 0.0, 0.3477], ["H", 0.1667, 0.1667, 0.3477], ["H", 0.3333, 0.5, 0.3477], ["H", 0.5, 0.8333, 0.3477], ["H", 0.5, 0.3333, 0.3477], ["H", 0.6667, 0.6667, 0.3477], ["H", 0.8333, 0.0, 0.3477], ["H", 0.6667, 0.1667, 0.3477], ["H", 0.8333, 0.5, 0.3477], ["H", 0.0, 0.8333, 0.3477], ["H", 0.0, 0.3333, 0.3477], ["Si", 0.0004, 0.5004, 0.0015], ["Si", 0.1616, 0.8292, 0.0013], ["Si", 0.0003, 0.9978, 1.0], ["Si", 0.1674, 0.3329, 0.9991], ["Si", 0.3339, 0.6687, 0.0014], ["Si", 0.3317, 0.1591, 0.9956], ["Si", 0.4964, 0.4996, 0.9983], ["Si", 0.6666, 0.8372, 0.999], ["Si", 0.5017, 0.9996, 0.9998], ["Si", 0.6669, 0.3368, 0.999], ["Si", 0.8381, 0.6685, 0.0004], ["Si", 0.8334, 0.1716, 0.0012], ["C", 0.1653, 0.6659, 0.0151], ["C", 0.3328, 0.9963, 0.0127], ["C", 0.169, 0.166, 0.0125], ["C", 0.3325, 0.4998, 0.0139], ["C", 0.5024, 0.8354, 0.0144], ["C", 0.4967, 0.3311, 0.0119], ["C", 0.6681, 0.6686, 0.0118], ["C", 0.8334, 0.0021, 0.0135], ["C", 0.6647, 0.1684, 0.0137], ["C", 0.8337, 0.5005, 0.0144], ["C", 0.9994, 0.8331, 0.0152], ["C", 0.002, 0.3352, 0.0143], ["Si", 0.1662, 0.6664, 0.0566], ["Si", 0.3334, 0.9998, 0.0555], ["Si", 0.168, 0.167, 0.0551], ["Si", 0.3331, 0.4993, 0.0558], ["Si", 0.5008, 0.8341, 0.0562], ["Si", 0.4986, 0.3324, 0.0548], ["Si", 0.6669, 0.6671, 0.0552], ["Si", 0.8332, 0.0001, 0.0558], ["Si", 0.6658, 0.1669, 0.0559], ["Si", 0.8332, 0.5, 0.0562], ["Si", 0.9998, 0.8333, 0.0566], ["Si", 0.0007, 0.3338, 0.0562], ["C", 0.1667, 0.5, 0.0699], ["C", 0.3333, 0.8333, 0.0699], ["C", 0.1667, 1.0, 0.0699], ["C", 0.3333, 0.3333, 0.0699], ["C", 0.5, 0.6667, 0.0699], ["C", 0.5, 0.1667, 0.0699], ["C", 0.6667, 0.5, 0.0699], ["C", 0.8333, 0.8333, 0.0699], ["C", 0.6667, 1.0, 0.0699], ["C", 0.8333, 0.3333, 0.0699], ["C", 0.0, 0.6667, 0.0699], ["C", 0.0, 0.1667, 0.0699], ["Si", 0.1667, 0.5, 0.112], ["Si", 0.3333, 0.8333, 0.112], ["Si", 0.1667, 1.0, 0.112], ["Si", 0.3333, 0.3333, 0.112], ["Si", 0.5, 0.6667, 0.112], ["Si", 0.5, 0.1667, 0.112], ["Si", 0.6667, 0.5, 0.112], ["Si", 0.8333, 0.8333, 0.112], ["Si", 0.6667, 1.0, 0.112], ["Si", 0.8333, 0.3333, 0.112], ["Si", 0.0, 0.6667, 0.112], ["Si", 0.0, 0.1667, 0.112], ["C", 0.1667, 0.6667, 0.126], ["C", 0.3333, 0.0, 0.126], ["C", 0.1667, 0.1667, 0.126], ["C", 0.3333, 0.5, 0.126], ["C", 0.5, 0.8333, 0.126], ["C", 0.5, 0.3333, 0.126], ["C", 0.6667, 0.6667, 0.126], ["C", 0.8333, 0.0, 0.126], ["C", 0.6667, 0.1667, 0.126], ["C", 0.8333, 0.5, 0.126], ["C", 0.0, 0.8333, 0.126], ["C", 0.0, 0.3333, 0.126], ["Si", 0.1667, 0.6667, 0.168], ["Si", 0.3333, 0.0, 0.168], ["Si", 0.1667, 0.1667, 0.168], ["Si", 0.3333, 0.5, 0.168], ["Si", 0.5, 0.8333, 0.168], ["Si", 0.5, 0.3333, 0.168], ["Si", 0.6667, 0.6667, 0.168], ["Si", 0.8333, 0.0, 0.168], ["Si", 0.6667, 0.1667, 0.168], ["Si", 0.8333, 0.5, 0.168], ["Si", 0.0, 0.8333, 0.168], ["Si", 0.0, 0.3333, 0.168], ["C", 1.0, 0.5, 0.1819], ["C", 0.1667, 0.8333, 0.1819], ["C", 0.0, 0.0, 0.1819], ["C", 0.1667, 0.3333, 0.1819], ["C", 0.3333, 0.6667, 0.1819], ["C", 0.3333, 0.1667, 0.1819], ["C", 0.5, 0.5, 0.1819], ["C", 0.6667, 0.8333, 0.1819], ["C", 0.5, 1.0, 0.1819], ["C", 0.6667, 0.3333, 0.1819], ["C", 0.8333, 0.6667, 0.1819], ["C", 0.8333, 0.1667, 0.1819], ["Si", 1.0, 0.5, 0.224], ["Si", 0.1667, 0.8333, 0.224], ["Si", 0.0, 0.0, 0.224], ["Si", 0.1667, 0.3333, 0.224], ["Si", 0.3333, 0.6667, 0.224], ["Si", 0.3333, 0.1667, 0.224], ["Si", 0.5, 0.5, 0.224], ["Si", 0.6667, 0.8333, 0.224], ["Si", 0.5, 1.0, 0.224], ["Si", 0.6667, 0.3333, 0.224], ["Si", 0.8333, 0.6667, 0.224], ["Si", 0.8333, 0.1667, 0.224], ["C", 0.1667, 0.6667, 0.2381], ["C", 0.3333, 0.0, 0.2381], ["C", 0.1667, 0.1667, 0.2381], ["C", 0.3333, 0.5, 0.2381], ["C", 0.5, 0.8333, 0.2381], ["C", 0.5, 0.3333, 0.2381], ["C", 0.6667, 0.6667, 0.2381], ["C", 0.8333, 0.0, 0.2381], ["C", 0.6667, 0.1667, 0.2381], ["C", 0.8333, 0.5, 0.2381], ["C", 0.0, 0.8333, 0.2381], ["C", 0.0, 0.3333, 0.2381], ["H", 0.1667, 0.6667, 0.2619], ["H", 0.3333, 0.0, 0.2619], ["H", 0.1667, 0.1667, 0.2619], ["H", 0.3333, 0.5, 0.2619], ["H", 0.5, 0.8333, 0.2619], ["H", 0.5, 0.3333, 0.2619], ["H", 0.6667, 0.6667, 0.2619], ["H", 0.8333, 0.0, 0.2619], ["H", 0.6667, 0.1667, 0.2619], ["H", 0.8333, 0.5, 0.2619], ["H", 0.0, 0.8333, 0.2619], ["H", 0.0, 0.3333, 0.2619], ["O", 0.0035, 0.5135, 0.9633], ["O", 0.9122, 0.6816, 0.78], ["Tb", 0.9973, 0.6893, 0.8788], ["Si", 0.836, 0.4606, 0.7236], ["O", 0.7461, 0.1028, 0.7008], ["O", 0.8974, 0.5886, 0.839], ["Tb", 0.4652, 0.6892, 0.7339], ["Tb", 0.1281, 0.4011, 0.7529], ["Tb", 0.7953, 0.7197, 0.8199], ["Si", 0.1047, 0.1797, 0.6692], ["Si", 0.5615, 0.2227, 0.8778], ["O", 0.3726, 0.8001, 0.7668], ["Tb", 0.5408, 0.0957, 0.7249], ["O", 0.0364, 0.5109, 0.6466], ["O", 0.7772, 0.0505, 0.8435], ["O", 0.6587, 0.8525, 0.9617], ["O", 0.6824, 0.3536, 0.9629], ["O", 0.6255, 0.7566, 0.7959], ["O", 0.135, 0.8069, 0.9645], ["O", 0.0322, 0.0904, 0.8942], ["O", 0.4607, 0.8296, 0.9159], ["Tb", 0.1273, 0.2993, 0.871], ["O", 0.602, 0.5845, 0.8873], ["O", 0.2578, 0.9321, 0.7924], ["Si", 0.5009, 0.1828, 0.656], ["Si", 0.8176, 0.0346, 0.7251], ["Si", 0.4143, 0.9407, 0.7897], ["O", 0.8759, 0.5605, 0.9178], ["O", 0.3604, 0.2592, 0.8016], ["O", 0.1755, 0.1195, 0.6943], ["O", 0.1468, 0.7867, 0.7083], ["O", 0.3523, 0.1705, 0.6428], ["O", 0.1552, 0.3326, 0.9626], ["Tb", 0.9138, 0.4824, 0.8003], ["Tb", 0.9721, 0.1332, 0.9376], ["Si", 0.5162, 0.7841, 0.6685], ["O", 0.5053, 0.4882, 0.6447], ["O", 0.5044, 0.0383, 0.6441], ["O", 0.0895, 0.9468, 0.7445], ["Tb", 0.6367, 0.5328, 0.6827], ["O", 0.1929, 0.2266, 0.7512], ["Si", 0.0026, 0.6538, 0.9459], ["O", 0.1394, 0.1075, 0.8442], ["O", 0.6535, 0.8645, 0.6457], ["O", 0.606, 0.3172, 0.9072], ["O", 0.9866, 0.344, 0.8459], ["O", 0.8654, 0.3813, 0.6943], ["O", 0.8298, 0.683, 0.6496], ["Tb", 0.7996, 0.3053, 0.9279], ["O", 0.5024, 0.2798, 0.8515], ["O", 0.7158, 0.2321, 0.8673], ["O", 0.5487, 0.0737, 0.7732], ["Tb", 0.2152, 0.5294, 0.933], ["O", 0.9011, 0.1579, 0.7502], ["O", 0.1548, 0.9284, 0.889], ["O", 0.8349, 0.1879, 0.9651], ["O", 0.0186, 0.031, 0.6479], ["O", 0.6768, 0.9086, 0.7434], ["Tb", 0.4833, 0.3823, 0.7604], ["O", 0.8599, 0.6645, 0.9633], ["Si", 0.4579, 0.5658, 0.873], ["O", 0.6131, 0.4775, 0.8066], ["O", 0.456, 0.8521, 0.6934], ["O", 0.0126, 0.2355, 0.689], ["Tb", 0.1929, 0.6571, 0.6797], ["Tb", 0.3926, 0.6556, 0.8071], ["Si", 0.0644, 0.9922, 0.8714], ["O", 0.1845, 0.3137, 0.646], ["O", 0.3137, 0.4845, 0.8936], ["O", 0.7138, 0.0444, 0.9173], ["Tb", 0.5691, 0.9357, 0.8715], ["Tb", 0.6473, 0.514, 0.9315], ["O", 0.8319, 0.1976, 0.646], ["O", 0.5108, 0.9951, 0.9618], ["O", 0.7844, 0.2433, 0.8076], ["O", 0.4554, 0.0541, 0.8857], ["Si", 0.4726, 0.3662, 0.8259], ["O", 0.4713, 0.7079, 0.857], ["O", 0.9642, 0.4933, 0.7471], ["O", 0.9241, 0.8418, 0.8602], ["O", 0.0157, 0.3373, 0.9104], ["O", 0.3958, 0.4525, 0.8425], ["O", 0.1574, 0.8294, 0.6474], ["O", 0.8513, 0.6138, 0.7103], ["O", 0.6066, 0.5841, 0.7348], ["Tb", 0.8169, 0.7767, 0.7503], ["O", 0.1363, 0.6953, 0.919], ["O", 0.6475, 0.3268, 0.643], ["O", 0.9061, 0.9363, 0.7929], ["O", 0.4756, 0.9048, 0.8197], ["Si", 0.82, 0.2202, 0.8414], ["O", 0.4945, 0.5057, 0.9623], ["Tb", 0.0091, 0.8412, 0.6825], ["Tb", 0.146, 0.0597, 0.7949], ["Si", 0.2038, 0.1066, 0.7308], ["O", 0.9938, 0.9855, 0.9643], ["O", 0.3631, 0.5108, 0.7689], ["Si", 0.5877, 0.9239, 0.9399], ["O", 0.677, 0.3536, 0.7373], ["O", 0.8792, 0.9368, 0.7098], ["O", 0.3671, 0.1436, 0.738], ["O", 0.2351, 0.5598, 0.7185], ["O", 0.5185, 0.2194, 0.6899], ["O", 0.5464, 0.6756, 0.6878], ["O", 0.1408, 0.5545, 0.7916], ["Si", 0.8657, 0.2419, 0.6805], ["Tb", 0.3071, 0.9524, 0.9287], ["O", 0.3698, 0.694, 0.6458], ["Tb", 0.7357, 0.0071, 0.7914], ["Tb", 0.134, 0.7443, 0.7557], ["O", 0.3332, 0.68, 0.966], ["O", 0.3267, 0.1247, 0.96]]}, "structure_after_r2scan": {"lattice_angstrom": [[9.228, 5.328, 0.0], [-9.228, 5.328, 0.0], [0.0, 0.0, 44.956]], "sites_fractional": [["Si", 0.0067, 0.5025, 0.6115], ["Si", 0.1663, 0.8332, 0.6112], ["Si", 0.0026, 0.0044, 0.6096], ["Si", 0.1704, 0.3318, 0.6099], ["Si", 0.3399, 0.671, 0.6087], ["Si", 0.3355, 0.1681, 0.6067], ["Si", 0.5001, 0.4984, 0.6095], ["Si", 0.6659, 0.8392, 0.6099], ["Si", 0.5006, 0.0068, 0.6083], ["Si", 0.6679, 0.3381, 0.607], ["Si", 0.8312, 0.6689, 0.6125], ["Si", 0.8341, 0.1734, 0.6096], ["C", 0.1709, 0.6695, 0.5963], ["C", 0.3313, 0.9987, 0.5949], ["C", 0.1678, 0.167, 0.595], ["C", 0.3335, 0.5007, 0.5961], ["C", 0.502, 0.8394, 0.5952], ["C", 0.5009, 0.3352, 0.5934], ["C", 0.667, 0.6708, 0.5968], ["C", 0.8351, 0.0045, 0.597], ["C", 0.6691, 0.1705, 0.5946], ["C", 0.8379, 0.5052, 0.5971], ["C", 0.999, 0.8351, 0.5974], ["C", 0.0037, 0.3347, 0.5964], ["Si", 0.1674, 0.6672, 0.5541], ["Si", 0.3325, 0.9988, 0.5533], ["Si", 0.1666, 0.1664, 0.5532], ["Si", 0.3327, 0.4996, 0.5538], ["Si", 0.5, 0.8344, 0.5533], ["Si", 0.5001, 0.3338, 0.5526], ["Si", 0.667, 0.6674, 0.5543], ["Si", 0.8336, 0.0006, 0.554], ["Si", 0.6671, 0.1671, 0.5531], ["Si", 0.8345, 0.5015, 0.5543], ["Si", 0.9994, 0.8333, 0.5544], ["Si", 0.0009, 0.3337, 0.554], ["C", 0.1667, 0.5, 0.5397], ["C", 0.3333, 0.8333, 0.5397], ["C", 0.1667, 1.0, 0.5397], ["C", 0.3333, 0.3333, 0.5397], ["C", 0.5, 0.6667, 0.5397], ["C", 0.5, 0.1667, 0.5397], ["C", 0.6667, 0.5, 0.5397], ["C", 0.8333, 0.8333, 0.5397], ["C", 0.6667, 1.0, 0.5397], ["C", 0.8333, 0.3333, 0.5397], ["C", 0.0, 0.6667, 0.5397], ["C", 0.0, 0.1667, 0.5397], ["Si", 0.1667, 0.5, 0.4976], ["Si", 0.3333, 0.8333, 0.4976], ["Si", 0.1667, 1.0, 0.4976], ["Si", 0.3333, 0.3333, 0.4976], ["Si", 0.5, 0.6667, 0.4976], ["Si", 0.5, 0.1667, 0.4976], ["Si", 0.6667, 0.5, 0.4976], ["Si", 0.8333, 0.8333, 0.4976], ["Si", 0.6667, 1.0, 0.4976], ["Si", 0.8333, 0.3333, 0.4976], ["Si", 0.0, 0.6667, 0.4976], ["Si", 0.0, 0.1667, 0.4976], ["C", 0.1667, 0.6667, 0.4835], ["C", 0.3333, 0.0, 0.4835], ["C", 0.1667, 0.1667, 0.4835], ["C", 0.3333, 0.5, 0.4835], ["C", 0.5, 0.8333, 0.4835], ["C", 0.5, 0.3333, 0.4835], ["C", 0.6667, 0.6667, 0.4835], ["C", 0.8333, 0.0, 0.4835], ["C", 0.6667, 0.1667, 0.4835], ["C", 0.8333, 0.5, 0.4835], ["C", 0.0, 0.8333, 0.4835], ["C", 0.0, 0.3333, 0.4835], ["Si", 0.1667, 0.6667, 0.4415], ["Si", 0.3333, 0.0, 0.4415], ["Si", 0.1667, 0.1667, 0.4415], ["Si", 0.3333, 0.5, 0.4415], ["Si", 0.5, 0.8333, 0.4415], ["Si", 0.5, 0.3333, 0.4415], ["Si", 0.6667, 0.6667, 0.4415], ["Si", 0.8333, 0.0, 0.4415], ["Si", 0.6667, 0.1667, 0.4415], ["Si", 0.8333, 0.5, 0.4415], ["Si", 0.0, 0.8333, 0.4415], ["Si", 0.0, 0.3333, 0.4415], ["C", 1.0, 0.5, 0.4277], ["C", 0.1667, 0.8333, 0.4277], ["C", 0.0, 0.0, 0.4277], ["C", 0.1667, 0.3333, 0.4277], ["C", 0.3333, 0.6667, 0.4277], ["C", 0.3333, 0.1667, 0.4277], ["C", 0.5, 0.5, 0.4277], ["C", 0.6667, 0.8333, 0.4277], ["C", 0.5, 1.0, 0.4277], ["C", 0.6667, 0.3333, 0.4277], ["C", 0.8333, 0.6667, 0.4277], ["C", 0.8333, 0.1667, 0.4277], ["Si", 1.0, 0.5, 0.3856], ["Si", 0.1667, 0.8333, 0.3856], ["Si", 0.0, 0.0, 0.3856], ["Si", 0.1667, 0.3333, 0.3856], ["Si", 0.3333, 0.6667, 0.3856], ["Si", 0.3333, 0.1667, 0.3856], ["Si", 0.5, 0.5, 0.3856], ["Si", 0.6667, 0.8333, 0.3856], ["Si", 0.5, 1.0, 0.3856], ["Si", 0.6667, 0.3333, 0.3856], ["Si", 0.8333, 0.6667, 0.3856], ["Si", 0.8333, 0.1667, 0.3856], ["C", 0.1667, 0.6667, 0.3715], ["C", 0.3333, 0.0, 0.3715], ["C", 0.1667, 0.1667, 0.3715], ["C", 0.3333, 0.5, 0.3715], ["C", 0.5, 0.8333, 0.3715], ["C", 0.5, 0.3333, 0.3715], ["C", 0.6667, 0.6667, 0.3715], ["C", 0.8333, 0.0, 0.3715], ["C", 0.6667, 0.1667, 0.3715], ["C", 0.8333, 0.5, 0.3715], ["C", 0.0, 0.8333, 0.3715], ["C", 0.0, 0.3333, 0.3715], ["H", 0.1667, 0.6667, 0.3477], ["H", 0.3333, 0.0, 0.3477], ["H", 0.1667, 0.1667, 0.3477], ["H", 0.3333, 0.5, 0.3477], ["H", 0.5, 0.8333, 0.3477], ["H", 0.5, 0.3333, 0.3477], ["H", 0.6667, 0.6667, 0.3477], ["H", 0.8333, 0.0, 0.3477], ["H", 0.6667, 0.1667, 0.3477], ["H", 0.8333, 0.5, 0.3477], ["H", 0.0, 0.8333, 0.3477], ["H", 0.0, 0.3333, 0.3477], ["Si", 0.9987, 0.4972, 0.0019], ["Si", 0.159, 0.8256, 0.0017], ["Si", 0.9987, 0.9945, 0.0004], ["Si", 0.1655, 0.3304, 0.9994], ["Si", 0.3318, 0.6656, 0.0016], ["Si", 0.3297, 0.157, 0.9961], ["Si", 0.4948, 0.497, 0.9985], ["Si", 0.6651, 0.8342, 0.9995], ["Si", 0.4993, 0.9954, 0.9998], ["Si", 0.6651, 0.3334, 0.9993], ["Si", 0.8359, 0.6652, 0.0004], ["Si", 0.8316, 0.1679, 0.0016], ["C", 0.1636, 0.6632, 0.0153], ["C", 0.331, 0.9935, 0.0126], ["C", 0.1673, 0.1638, 0.0127], ["C", 0.3311, 0.4973, 0.014], ["C", 0.5005, 0.8325, 0.0146], ["C", 0.4956, 0.3289, 0.0121], ["C", 0.6666, 0.666, 0.0119], ["C", 0.8321, 0.9992, 0.0138], ["C", 0.6626, 0.165, 0.0136], ["C", 0.832, 0.4977, 0.0145], ["C", 0.9974, 0.8301, 0.0154], ["C", 0.0001, 0.3323, 0.0145], ["Si", 0.1659, 0.6659, 0.0567], ["Si", 0.3331, 0.9991, 0.0554], ["Si", 0.1677, 0.1667, 0.0551], ["Si", 0.3328, 0.4988, 0.0558], ["Si", 0.5005, 0.8336, 0.0562], ["Si", 0.4983, 0.3319, 0.0548], ["Si", 0.6668, 0.6667, 0.0552], ["Si", 0.8329, 0.9997, 0.0558], ["Si", 0.6653, 0.1662, 0.0559], ["Si", 0.8329, 0.4996, 0.0562], ["Si", 0.9993, 0.8326, 0.0566], ["Si", 0.0005, 0.3334, 0.0563], ["C", 0.1667, 0.5, 0.0699], ["C", 0.3333, 0.8333, 0.0699], ["C", 0.1667, 1.0, 0.0699], ["C", 0.3333, 0.3333, 0.0699], ["C", 0.5, 0.6667, 0.0699], ["C", 0.5, 0.1667, 0.0699], ["C", 0.6667, 0.5, 0.0699], ["C", 0.8333, 0.8333, 0.0699], ["C", 0.6667, 1.0, 0.0699], ["C", 0.8333, 0.3333, 0.0699], ["C", 0.0, 0.6667, 0.0699], ["C", 0.0, 0.1667, 0.0699], ["Si", 0.1667, 0.5, 0.112], ["Si", 0.3333, 0.8333, 0.112], ["Si", 0.1667, 1.0, 0.112], ["Si", 0.3333, 0.3333, 0.112], ["Si", 0.5, 0.6667, 0.112], ["Si", 0.5, 0.1667, 0.112], ["Si", 0.6667, 0.5, 0.112], ["Si", 0.8333, 0.8333, 0.112], ["Si", 0.6667, 1.0, 0.112], ["Si", 0.8333, 0.3333, 0.112], ["Si", 0.0, 0.6667, 0.112], ["Si", 0.0, 0.1667, 0.112], ["C", 0.1667, 0.6667, 0.126], ["C", 0.3333, 0.0, 0.126], ["C", 0.1667, 0.1667, 0.126], ["C", 0.3333, 0.5, 0.126], ["C", 0.5, 0.8333, 0.126], ["C", 0.5, 0.3333, 0.126], ["C", 0.6667, 0.6667, 0.126], ["C", 0.8333, 0.0, 0.126], ["C", 0.6667, 0.1667, 0.126], ["C", 0.8333, 0.5, 0.126], ["C", 0.0, 0.8333, 0.126], ["C", 0.0, 0.3333, 0.126], ["Si", 0.1667, 0.6667, 0.168], ["Si", 0.3333, 0.0, 0.168], ["Si", 0.1667, 0.1667, 0.168], ["Si", 0.3333, 0.5, 0.168], ["Si", 0.5, 0.8333, 0.168], ["Si", 0.5, 0.3333, 0.168], ["Si", 0.6667, 0.6667, 0.168], ["Si", 0.8333, 0.0, 0.168], ["Si", 0.6667, 0.1667, 0.168], ["Si", 0.8333, 0.5, 0.168], ["Si", 0.0, 0.8333, 0.168], ["Si", 0.0, 0.3333, 0.168], ["C", 1.0, 0.5, 0.1819], ["C", 0.1667, 0.8333, 0.1819], ["C", 0.0, 0.0, 0.1819], ["C", 0.1667, 0.3333, 0.1819], ["C", 0.3333, 0.6667, 0.1819], ["C", 0.3333, 0.1667, 0.1819], ["C", 0.5, 0.5, 0.1819], ["C", 0.6667, 0.8333, 0.1819], ["C", 0.5, 1.0, 0.1819], ["C", 0.6667, 0.3333, 0.1819], ["C", 0.8333, 0.6667, 0.1819], ["C", 0.8333, 0.1667, 0.1819], ["Si", 1.0, 0.5, 0.224], ["Si", 0.1667, 0.8333, 0.224], ["Si", 0.0, 0.0, 0.224], ["Si", 0.1667, 0.3333, 0.224], ["Si", 0.3333, 0.6667, 0.224], ["Si", 0.3333, 0.1667, 0.224], ["Si", 0.5, 0.5, 0.224], ["Si", 0.6667, 0.8333, 0.224], ["Si", 0.5, 1.0, 0.224], ["Si", 0.6667, 0.3333, 0.224], ["Si", 0.8333, 0.6667, 0.224], ["Si", 0.8333, 0.1667, 0.224], ["C", 0.1667, 0.6667, 0.2381], ["C", 0.3333, 0.0, 0.2381], ["C", 0.1667, 0.1667, 0.2381], ["C", 0.3333, 0.5, 0.2381], ["C", 0.5, 0.8333, 0.2381], ["C", 0.5, 0.3333, 0.2381], ["C", 0.6667, 0.6667, 0.2381], ["C", 0.8333, 0.0, 0.2381], ["C", 0.6667, 0.1667, 0.2381], ["C", 0.8333, 0.5, 0.2381], ["C", 0.0, 0.8333, 0.2381], ["C", 0.0, 0.3333, 0.2381], ["H", 0.1667, 0.6667, 0.2619], ["H", 0.3333, 0.0, 0.2619], ["H", 0.1667, 0.1667, 0.2619], ["H", 0.3333, 0.5, 0.2619], ["H", 0.5, 0.8333, 0.2619], ["H", 0.5, 0.3333, 0.2619], ["H", 0.6667, 0.6667, 0.2619], ["H", 0.8333, 0.0, 0.2619], ["H", 0.6667, 0.1667, 0.2619], ["H", 0.8333, 0.5, 0.2619], ["H", 0.0, 0.8333, 0.2619], ["H", 0.0, 0.3333, 0.2619], ["O", 0.0007, 0.5069, 0.9638], ["O", 0.8998, 0.655, 0.78], ["Tb", 0.9923, 0.6764, 0.8787], ["Si", 0.826, 0.4357, 0.7243], ["O", 0.7388, 0.0798, 0.7001], ["O", 0.8922, 0.5699, 0.8388], ["Tb", 0.4548, 0.6631, 0.734], ["Tb", 0.1169, 0.3747, 0.7524], ["Tb", 0.7825, 0.6917, 0.8196], ["Si", 0.1009, 0.168, 0.669], ["Si", 0.5455, 0.1975, 0.8779], ["O", 0.3546, 0.7661, 0.7672], ["Tb", 0.5292, 0.0719, 0.7231], ["O", 0.0264, 0.5027, 0.6468], ["O", 0.7662, 0.0242, 0.843], ["O", 0.6584, 0.8492, 0.9623], ["O", 0.678, 0.3465, 0.9631], ["O", 0.61, 0.7238, 0.7933], ["O", 0.1296, 0.7992, 0.9649], ["O", 0.0095, 0.0738, 0.8932], ["O", 0.4606, 0.8077, 0.9162], ["Tb", 0.1131, 0.284, 0.8698], ["O", 0.594, 0.5622, 0.8859], ["O", 0.2433, 0.9023, 0.7924], ["Si", 0.4982, 0.1811, 0.6564], ["Si", 0.808, 0.0099, 0.7245], ["Si", 0.3994, 0.9103, 0.7889], ["O", 0.8714, 0.5497, 0.9181], ["O", 0.3467, 0.2312, 0.8019], ["O", 0.1679, 0.104, 0.6943], ["O", 0.1407, 0.7701, 0.7077], ["O", 0.3497, 0.1681, 0.6432], ["O", 0.1531, 0.3287, 0.9628], ["Tb", 0.9024, 0.4531, 0.8008], ["Tb", 0.9709, 0.127, 0.938], ["Si", 0.5153, 0.7739, 0.6687], ["O", 0.4972, 0.4833, 0.6446], ["O", 0.5032, 0.0373, 0.6449], ["O", 0.0758, 0.9197, 0.7439], ["Tb", 0.6305, 0.5142, 0.6818], ["O", 0.1814, 0.1973, 0.7518], ["Si", 0.998, 0.6451, 0.9461], ["O", 0.1215, 0.0867, 0.8437], ["O", 0.6521, 0.8584, 0.6461], ["O", 0.5983, 0.2949, 0.9071], ["O", 0.9639, 0.321, 0.8452], ["O", 0.8544, 0.3578, 0.6949], ["O", 0.8245, 0.671, 0.6494], ["Tb", 0.795, 0.294, 0.9282], ["O", 0.4783, 0.2553, 0.8535], ["O", 0.6905, 0.1979, 0.8649], ["O", 0.5311, 0.0405, 0.7712], ["Tb", 0.2177, 0.5255, 0.9326], ["O", 0.8897, 0.1312, 0.75], ["O", 0.1389, 0.9184, 0.8903], ["O", 0.833, 0.1809, 0.9654], ["O", 0.0146, 0.0218, 0.6476], ["O", 0.668, 0.8822, 0.7424], ["Tb", 0.471, 0.3522, 0.7601], ["O", 0.8561, 0.6576, 0.9632], ["Si", 0.4485, 0.5433, 0.8722], ["O", 0.6008, 0.4475, 0.8073], ["O", 0.452, 0.8397, 0.6936], ["O", 0.0066, 0.2185, 0.6895], ["Tb", 0.1894, 0.6418, 0.6792], ["Tb", 0.3776, 0.6241, 0.8067], ["Si", 0.0454, 0.9747, 0.8713], ["O", 0.1782, 0.306, 0.6466], ["O", 0.3069, 0.4626, 0.8935], ["O", 0.7061, 0.0365, 0.9175], ["Tb", 0.5584, 0.915, 0.8716], ["Tb", 0.6389, 0.4975, 0.9313], ["O", 0.8288, 0.1858, 0.6461], ["O", 0.5049, 0.9859, 0.9615], ["O", 0.7657, 0.2114, 0.8062], ["O", 0.4387, 0.0294, 0.8863], ["Si", 0.4575, 0.3394, 0.8261], ["O", 0.4598, 0.6854, 0.8568], ["O", 0.9559, 0.4696, 0.7475], ["O", 0.909, 0.8202, 0.8605], ["O", 0.0126, 0.3311, 0.9099], ["O", 0.3837, 0.4315, 0.8415], ["O", 0.1568, 0.8234, 0.6474], ["O", 0.8434, 0.5904, 0.7117], ["O", 0.5923, 0.5528, 0.7335], ["Tb", 0.8033, 0.7486, 0.7495], ["O", 0.1326, 0.6883, 0.9196], ["O", 0.6447, 0.3256, 0.6435], ["O", 0.8906, 0.9069, 0.7927], ["O", 0.4645, 0.8789, 0.819], ["Si", 0.8008, 0.1903, 0.8401], ["O", 0.4915, 0.5004, 0.9625], ["Tb", 0.0023, 0.8247, 0.6815], ["Tb", 0.132, 0.0321, 0.7947], ["Si", 0.1905, 0.08, 0.7305], ["O", 0.9928, 0.9798, 0.9649], ["O", 0.351, 0.4796, 0.768], ["Si", 0.5826, 0.9131, 0.94], ["O", 0.6708, 0.3258, 0.7392], ["O", 0.8722, 0.9154, 0.7091], ["O", 0.3528, 0.113, 0.7371], ["O", 0.2245, 0.5385, 0.7181], ["O", 0.5152, 0.2194, 0.6904], ["O", 0.5456, 0.6655, 0.6879], ["O", 0.129, 0.5163, 0.7928], ["Si", 0.8587, 0.2218, 0.6807], ["Tb", 0.2971, 0.9472, 0.9295], ["O", 0.3695, 0.6863, 0.6458], ["Tb", 0.7188, 0.976, 0.7906], ["Tb", 0.1197, 0.7185, 0.7548], ["O", 0.3299, 0.6755, 0.9664], ["O", 0.3237, 0.1232, 0.9604]]}, "definitions": "The barrier for holes is the channel's valence edge less the insulator's, and that for electrons is the insulator's conduction edge less the channel's. By our own rule, the glass's valence edge passes over one filled level for every 20 anions, which in oxides usually puts it 0.2 to 0.7 eV under the highest, and with nitrogen can put it further. Its conduction edge passes over up to as many empty levels that are spread over fewer than ten atoms.", "run_times": ["r²SCAN and HSE06 on the channel's crystal in our DFT code (8 atoms): 8 s on 16 vCPUs (Intel Xeon).", "melt, quench and vibrations of the glass with PET-MAD, 6 runs (108 atoms): 1,714 to 2,424 s each on 4 vCPUs (AMD EPYC).", "r²SCAN relaxation of the glass in our DFT code, 6 runs (108 atoms): 284 to 584 s each on 16 vCPUs (Intel Xeon).", "levels of the glass in our DFT code, once with HSE06 and twice with dielectric-dependent PBE0, 6 runs (108 atoms): 328 to 396 s each on 16 vCPUs (Intel Xeon).", "melt and quench of the insulator on the channel with PET-MAD, 10 runs (280 atoms): 717 to 1,621 s each on 16 vCPUs (AMD EPYC, Intel Xeon).", "r²SCAN relaxation of the stack in our DFT code, 10 runs (376 atoms): 238 to 366 s each on 16 vCPUs (Intel Xeon)."]}